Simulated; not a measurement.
{"formula": "C13H14N6O6", "space_group": "P-1", "property": "Bader charges", "method": {"name": "r²SCAN+rVV10, with Bader's analysis of the density", "program": "our DFT code", "known_error": "In our tests on over 100 crystals, our DFT code's and VASP's mean charges of an element differed by 0.01 e in the median, and by about 0.3 e at most, in perchlorates, where our DFT code's match a calculation with all the electrons."}, "notes": ["Sites are numbered by element in the order of the structure's list, and are given only where an element's atoms differ by 0.05 e or more.", "A Bader charge is not an oxidation state: in a salt it's usually smaller, and in an alloy it also counts how the atoms share the space.", "Our own script averages the atoms' charges, and gives any maximum of the density on a bond between two like atoms of a non-metal or metalloid to those atoms.", "The remaining notes are on the crystal's structure and ground state.", "In a crystal of molecules, the gap in r²SCAN+rVV10 was typically 35 to 45% narrower than by G₀W₀ in our tests."], "values": {"mean_charges_e": {"C": 0.86, "H": 0.21, "O": -1.24, "N": -1.11}, "charges_of_unlike_sites_e": {"C1": 0.29, "C2": 0.44, "C3": 1.01, "C4": 1.09, "C5": 1.45, "C6": 1.93, "C7": 1.72, "C8": 0.4, "C9": 0.31, "C10": 0.32, "C11": 1.7, "C12": -0.01, "C13": 0.48, "H1": 0.06, "H2": 0.54, "H3": 0.13, "H4": 0.18, "H5": 0.07, "H6": 0.64, "H7": 0.05, "H8": 0.08, "H9": 0.66, "H10": 0.1, "H11": 0.06, "H12": 0.1, "H13": 0.09, "H14": 0.2, "N1": -1.24, "N2": -1.28, "N3": -1.33, "N4": -1.33, "N5": -0.84, "N6": -0.64}, "mean_basin_volumes_Å3": {"C": 7.5, "H": 5.0, "O": 17.4, "N": 12.1}}, "structure": {"cell": {"a": 7.24, "b": 7.844, "c": 13.664, "alpha": 79.85, "beta": 77.64, "gamma": 67.02}, "sites": [["C", "2i", 0.005, 0.2579, 0.4032], ["C", "2i", 0.0614, 0.2565, 0.6916], ["C", "2i", 0.0801, 0.7173, 0.2217], ["C", "2i", 0.0785, 0.9901, 0.7772], ["C", "2i", 0.0916, 0.4075, 0.6258], ["C", "2i", 0.1861, 0.3885, 0.2566], ["C", "2i", 0.1969, 0.1624, 0.9833], ["C", "2i", 0.2888, 0.2445, 0.8909], ["C", "2i", 0.3358, 0.9672, 0.6211], ["C", "2i", 0.3444, 0.521, 0.1013], ["C", "2i", 0.4178, 0.6667, 0.3507], ["C", "2i", 0.4425, 0.1727, 0.8126], ["C", "2i", 0.4473, 0.3303, 0.7465], ["H", "2i", 0.0237, 0.2537, 0.4806], ["H", "2i", 0.1, 0.5297, 0.9103], ["H", "2i", 0.1135, 0.1331, 0.3706], ["H", "2i", 0.1282, 0.8416, 0.7975], ["H", "2i", 0.1508, 0.7282, 0.5968], ["H", "2i", 0.1953, 0.9397, 0.0654], ["H", "2i", 0.2617, 0.5404, 0.0396], ["H", "2i", 0.2903, 0.9848, 0.5477], ["H", "2i", 0.3398, 0.4943, 0.4545], ["H", "2i", 0.3894, 0.8204, 0.6492], ["H", "2i", 0.4143, 0.6249, 0.0886], ["H", "2i", 0.4591, 0.3815, 0.1061], ["H", "2i", 0.456, 0.0213, 0.6147], ["H", "2i", 0.463, 0.971, 0.196], ["O", "2i", 0.0548, 0.2614, 0.0404], ["O", "2i", 0.2213, 0.3937, 0.5493], ["O", "2i", 0.2737, 0.9809, 0.9986], ["O", "2i", 0.2914, 0.2321, 0.2338], ["O", "2i", 0.3033, 0.8077, 0.3888], ["O", "2i", 0.4341, 0.4952, 0.39], ["N", "2i", 0.0397, 0.4198, 0.3435], ["N", "2i", 0.0707, 0.8824, 0.1683], ["N", "2i", 0.1626, 0.0663, 0.693], ["N", "2i", 0.2051, 0.5445, 0.1963], ["N", "2i", 0.2138, 0.4326, 0.8681], ["N", "2i", 0.3073, 0.4884, 0.7817]], "relaxed_in": "r²SCAN+rVV10", "starting_structure": "a measured one from the Crystallography Open Database"}, "ground_state": {"method": "r²SCAN+rVV10", "program": "our DFT code", "energy_above_hull_meV_per_atom": 183, "magnetic_order": "none"}, "run_times": {"this_property": ["Our DFT code, r²SCAN+rVV10 single point with Bader charges (78 atoms, 60 k-points): 87 s on 16 vCPUs (Intel Xeon)."]}}